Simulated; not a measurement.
{"formula": "PtAs2", "space_group": "Pa-3", "property": "relaxed structure and ground state", "method": {"name": "PBE", "program": "VASP 6.6.1", "in_general": "The crystal is relaxed with density functional theory in VASP, a plane-wave PAW code, using PBE, a GGA functional, with spin. DFT starts from a learned potential's guess (PET-MAD or PET-OMat) where that lies near the starting structure, and from the starting structure too where the guess goes far. A few collinear magnetic orders are tried wherever a moment survives, and the relaxation keeps the starting symmetry unless such an order lowers it. All this is at 0 K, for perfectly ordered crystals, without zero-point energy, spin–orbit coupling, a Hubbard U or long-range dispersion forces. VASP gives the energies, forces and stresses, and our own optimiser moves the atoms and the cell, with the stress corrected for the finite cutoff."}, "structure": {"cell": {"a": 6.062}, "sites": [["Pt", "4a", 0, 0, 0], ["As", "8c", 0.3835, 0.3835, 0.3835]], "relaxed_in": "PBE", "starting_structure": "a measured one from the Crystallography Open Database", "before_relaxation": {"space_group": "Pa-3", "cell": {"a": 5.967}, "sites": [["Pt", "4a", 0, 0, 0], ["As", "8c", 0.383, 0.383, 0.383]]}}, "values": {"volume_Å3_per_atom": 18.56, "density_g_per_cm3": 10.29, "formation_energy_eV_per_atom": -0.514, "band_gap_eV": 0.0, "magnetic_order": "none"}, "measured": ["Measured at an unlisted temperature: a = 5.967 Å (Stassen and Heyding, Canadian Journal of Chemistry, 1968; COD 9012408). The relaxed volume is 4.8% larger. In the measured cell, the relaxed fractional coordinates put every atom within 0.01 Å of its measured place."], "notes_on_the_results": {"notes": ["Relaxed PtAs₂: space group Pa-3, 12 atoms in the primitive cell, 18.56 Å³ per atom, 10.29 g/cm³", "Neighbours: Pt has 6 As at 2.53 Å [PtAs₆ octahedron, angles 86 to 94°]. As has 1 As at 2.45 Å and 3 Pt at 2.53 Å.", "Formation energy: −0.514 eV per atom, from fcc Pt (space group Fm-3m) and grey As (space group R-3m).", "Magnetism: no moments survive from a start with parallel spins.", "Band gap (PBE): none, or under 0.05 eV, as the valence and conduction bands touch or nearly do. The density of states at the Fermi level, averaged over about 0.1 eV, is under 0.02 per eV per atom."]}, "run_times": {"this_calculation": ["VASP, PBE single point, 3 runs (12 atoms): from 30 s (3×3×3 k-mesh, spin-polarised, light settings) to 55 s (128 k-points) on 16 vCPUs (AMD EPYC), summing to 2.1 min.", "The learned potential PET-OMat, finite-difference Hessian to precondition DFT's relaxation (12 atoms): 8 s on 4 vCPUs (AMD EPYC).", "VASP, PBE relaxation (12 atoms, 54 k-points, 4 steps): 2.5 min on 16 vCPUs (AMD EPYC).", "VASP, PBE single point with band energies (12 atoms, 5×5×5 k-mesh, bands at 213 k-points): 3.6 min on 16 vCPUs (AMD EPYC).", "Together these used 2.2 vCPU-hours."]}}